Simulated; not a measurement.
{"formula": "MgSnP2O7", "space_group": "P-1", "property": "band gap", "method": {"name": "HSE06, without phonons or spin–orbit coupling, but for the values that name the coupling", "program": "dft", "known_error": "In our tests on crystals other than halides to which it gave 4 to 6 eV, HSE06 missed 14 measured band gaps by 0.4 eV on average, nearly always too narrow, and 28 edges of absorption by as much, either way."}, "notes": ["HSE06's band edges were sought on its k-mesh, at points where the ground state's bands lie at or near their edges, and where its own levels pointed to a narrower gap. So a place that symmetry doesn't fix is usually taken from those bands, and is only rough.", "The change that spin–orbit coupling makes to the gap is from HSE06 made self-consistent with it.", "Coordinates of k are in the reciprocal axes of the conventional cell."], "caution": "The crystal's structure or ground state is in some doubt; see the notes after the results.", "structure": {"cell": {"a": 6.599, "b": 6.617, "c": 6.854, "alpha": 83.24, "beta": 87.95, "gamma": 65.54}, "sites": [["Mg", "2i", 0.1779, 0.3839, 0.1766], ["Sn", "2i", 0.3912, 0.7449, 0.3476], ["P", "2i", 0.1637, 0.1747, 0.635], ["P", "2i", 0.2616, 0.7558, 0.8855], ["O", "2i", 0.0621, 0.6371, 0.3425], ["O", "2i", 0.1221, 0.6182, 0.9149], ["O", "2i", 0.136, 0.9456, 0.7075], ["O", "2i", 0.2354, 0.1528, 0.4208], ["O", "2i", 0.2574, 0.8765, 0.0618], ["O", "2i", 0.3373, 0.1798, 0.7713], ["O", "2i", 0.5011, 0.3748, 0.1825]], "relaxed_in": "r²SCAN", "starting_structure": "a calculated one from the Alexandria database"}, "values": {"band_gap_eV": 4.47, "gap_type": "indirect", "valence_top_at": "zone-boundary point k = (0.5, 0, 0)", "conduction_bottom_at": "zone-boundary point k = (0.5, 0.5, 0)", "least_direct_gap_eV": 4.53, "least_direct_gap_at": "near k = (0.42, 0.23, −0.12)", "band_gap_with_spin_orbit_eV": 4.44, "least_direct_gap_with_spin_orbit_eV": 4.5}, "ground_state": {"method": "r²SCAN", "program": "dft", "energy_above_hull_meV_per_atom": 53, "band_gap_eV": 3.82, "band_gap_with_spin_orbit_eV": 3.79, "magnetic_order": "none"}, "notes_on_the_results": {"notes": ["The remaining notes are on the crystal's structure and ground state.", "Another structure of this formula, one from the Materials Project in space group P2_1/c, lies 17 meV per atom below the crystal."]}, "run_times": {"this_property": ["HSE06 single point with band energies, 2 runs (22 atoms): 23 s (18 k-points, bands at 3 k-points) and 39 s (3×3×3 k-mesh, bands at 8 k-points) on 16 vCPUs (Intel Xeon).", "HSE06+SOC single point with band energies (22 atoms, 18 k-points, bands at 3 k-points): 4.3 min on 16 vCPUs (Intel Xeon).", "Together these used 86 vCPU-minutes."]}}